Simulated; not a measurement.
{"formula": "SnGe3", "space_group": "P-4m2", "property": "barrier to an atom's migration", "of": {"atom": "Ge", "mechanism": "vacancy", "path": "the easiest"}, "method": {"name": "r²SCAN in a supercell, on paths from nudged elastic bands in the learned potential PET-MAD", "program": "The DFT code, with UPET 0.3.1 and ASE 3.30 for the paths", "known_error": "For vacancies in eight pure metals in our tests, plain r²SCAN missed measured barriers by 0.12 eV on average."}, "notes": ["The barrier is the least energy, above the lowest form of one isolated vacancy, at which the hops that were found join into an endless path. The energy to make the vacancy, its binding to other defects, and zero-point motion are left out.", "The supercell has 64 atoms and repeats every 11.9 Å, with the crystal's lattice held. The vacancy is neutral, since the crystal comes out as a metal. If the real one has a gap, its vacancy may be charged, and have another barrier.", "The potential's own figures and the size corrections come from structures that the learned potential PET-MAD relaxed and DFT didn't. The potential was trained on r²SCAN.", "Each energy has its own size correction, for the strain between the defect and its periodic copies, which the potential finds in a cell of 256 atoms.", "An element's sites are numbered in the order in which the structure lists them.", "The search follows a limited number of forms and hops, and can miss a lower path.", "Fixed settings of the search for hops, unless a run says otherwise: BFGS relaxes the defect's forms to 0.015 eV/Å or for 150 steps, whichever comes first. Each hop is first relaxed halfway along, in up to 5 of the roomiest ways past the atoms in between. Only hops that may bear on a barrier, and a few more, get a band, by one of those ways. Another way gets one only if its middle lies below that band's top, so a lower way can be missed. A band starts with 5 to 9 images between its ends, and has springs of 1 eV/Å² and the improved tangent. FIRE moves it to 0.3 eV/Å or for 25 steps, and then, with its top image climbing and looser limits for the others, to 0.04 eV/Å or for 80 steps. A band that passes a resting place is split there. A top image that hasn't settled is then moved on its own, by BFGS. A hop is given up if its ends relax to other places, if over 0.12 eV/Å is left on its top image, or if an atom jumps over 2.2 Å between images. In a larger cell BFGS relaxes each form and saddle to 0.01 eV/Å or for 110 steps, with a saddle kept from moving along its band. Any band still running 120 minutes into the search is stopped, and so is any relaxation at 180 minutes.", "Fixed settings of DFT's correction of a hop: it takes up to 10 quasi-Newton steps, which start from the potential's force constants and move no atom over 0.2 Å. They end once the next is predicted to change the energy by under 0.02 eV, or 0.06 after the last that is allowed, and that change is added. A saddle whose first forces reach 0.15 eV/Å (rms) is also tested by a step off it, if any step is left.", "The values leave out spin–orbit coupling.", "The remaining notes are on the crystal's structure and ground state.", "r²SCAN puts grey tin, the reference for Sn, about 0.1 eV per atom too far below white tin, the metal (against the real difference in Mehl et al., arXiv:2010.07168). So a metal's formation energy can be about 0.1 eV too high for each Sn atom, as our fit to measured intermetallics also finds, with a wide scatter. That changes its energy above the hull only where elemental Sn is a competing phase."], "caution": "The crystal's structure or ground state is in some doubt; see the notes after the results.", "values": {"barrier_eV": 0.71, "path_crosses_the_crystal": "in the ab plane", "hops_calculated_in_DFT": [{"between": "Ge2 and Ge1", "length_Å": 2.5, "direction": "along ⟨201⟩", "saddle_above_the_lowest_form_eV": 0.71}], "energy_above_the_lowest_form_eV": {"Ge2": 0.0, "Ge1": 0.56}, "neighbours_of_the_moving_atom": {"at_the_limiting_saddle": "4 Ge at 2.80 to 3.09 Å and 2 Sn at 2.93 Å", "nearest_other_atom_there": "Ge at 4.15 Å", "nearest_Ge_there_had_they_not_moved": "3.05 to 3.36 Å", "nearest_Ge_when_it_is_on_its_lattice_site": "4 at 2.50 Å"}, "size_correction_in_the_barrier_eV": 0.0, "by_the_learned_potential_alone": {"barrier_eV": 0.79, "energies_along_the_limiting_hop_without_size_correction_eV": [0.0, 0.09, 0.32, 0.63, 0.79, 0.67, 0.6], "limiting_hop_bows_by_Å": 0.1}}, "structure": {"cell": {"a": 4.17, "c": 5.929}, "sites": [["Sn", "1a", 0, 0, 0], ["Ge", "1c", 0.5, 0.5, 0.5], ["Ge", "2g", 0, 0.5, 0.2675]], "relaxed_in": "r²SCAN", "starting_structure": "an ordered model of a disordered alloy, made by putting other elements into a structure from the Materials Project or the Crystallography Open Database and relaxing it with the learned potential PET-OMat"}, "ground_state": {"method": "r²SCAN", "program": "dft", "energy_above_hull_meV_per_atom": 48, "magnetic_order": "none"}, "notes_on_the_results": {"notes": ["As the potential relaxes it, without DFT, the vacancy is lowest at Ge2. It is 0.61 eV higher at Ge1.", "For the other form, DFT's energy is that of a structure which the potential relaxed and DFT didn't, since DFT's forces on it were already small. Only hops between Ge's own sites were tried, though in an alloy a path through another element's may be lower.", "On the potential's vacancy and saddle, r²SCAN found forces of 0.07 eV/Å (rms). Relaxing them in r²SCAN moved atoms by up to 0.07 Å. That took 1 step for the vacancy and 1 step for the saddle.", "Of 12 candidate hops, the potential has a finished band for 5. With no correction for the cell's size, it has the limiting hop's top at 0.79 eV. The lowest hops that this calculation left to the potential are one from Ge2 to Ge2, of 4.33 Å along ⟨111⟩, with its top at 1.94 eV; one from Ge2 to Ge2, of 4.04 Å along ⟨111⟩, at 1.94 eV; one from Ge2 to Ge2, of 4.17 Å along a, at 2.11 eV. Those with no finished band include one from Ge1 to Ge1, of 4.17 Å along a, whose roughly relaxed middle lies at 2.77 eV.", "No barrier is given for all three directions, since the lowest path that was found between Ge's own sites needs a hop of 4.33 Å, while Sn's lie 2.62 Å from them, so that a cycle of jumps through those, which isn't tried, may be lower.", "In the supercell the potential has 0.79 eV for the saddle that limits its own easiest path, and on the same structures, with no atom moved, a second potential, PET-OMat, has 0.46 eV.", "The remaining notes are on the crystal's structure and ground state.", "The ground state's bands, in r²SCAN, touch or overlap only slightly, and that functional can close a real gap."]}, "run_times": {"this_property": ["The learned potential PET-MAD, relaxations and nudged elastic bands for a vacancy's hops, then single points of the smaller cell in PET-OMat (63 atoms, at least 5 paths, minima and saddles relaxed again with 255 atoms): 3.5 min on 16 vCPUs (Intel Xeon).", "The learned potential PET-MAD, finite-difference Hessian to precondition DFT's steps, 3 runs (63 atoms): 39 to 43 s each on 4 vCPUs (AMD EPYC), summing to 2.0 min.", "r²SCAN single point, 5 runs (63 atoms, 45 k-points): 83 s to 3.4 min each on 16 vCPUs, summing to 11 min.", "Together these used 4.0 vCPU-hours."]}}